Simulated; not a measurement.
{"material": "amorphous Al₀.₈Ge₀.₂O₁.₆ on 4H-SiC", "family": "amorphous insulators on GaN and silicon carbide", "design": {"channel": "4H-SiC", "host": "Al", "guest": "Ge", "share": 0.2, "nitrogen": 0}, "what": "one periodic stack of amorphous Al₀.₈Ge₀.₂O₁.₆ and 4H-SiC(0001), with two interfaces", "formula": "Al36C120Ge9H24O84Si120", "method": "Quenched from the melt with the learned potential PET-MAD, and partly relaxed in r²SCAN with the channel's inner planes held. The barriers use this stack's line-up, HSE06 edges for the channel, and dielectric-dependent PBE0 edges for the vibrating glass. The channel is two mirrored halves, whose backs are capped with hydrogen and face each other across a gap.", "check_against_measurements": {"summary": "Barriers for holes were compared with 18 photoemission values from three groups, mostly of simple oxides on GaN. A change of insulator within one group's values was 0.63 eV off, against 1.03 eV for predicting no change, but among the metal oxides alone it was hardly better than predicting no change. Barriers for electrons failed the same check (1.6 eV off, no better than no change), and oxynitrides, the interface's own dipole and the other properties are unchecked.", "properties": {"barrier for holes": {"bar": "missed, with an error in a change of 0.63 eV, where 0.5 was allowed and predicting no change gives 1.03", "least_change_taken_as_resolved": "0.65 eV"}}, "failed": {"barrier for electrons": "an error in a change of 1.63 eV, against a bar of 0.50 and 1.60 for predicting no change"}}, "known_limit": "Against 12 measured cases on GaN and SiC, ten of this method's conduction edges were within about 0.8 eV, as often high as low. MgO's was about 3 eV too low, and that of an oxide of Al and Ti 1.5 eV too high. So a change in the barrier for electrons between insulators was no better than predicting none.", "caveats": ["By our own rule, a cell is partly crystallised if its cations' strongest Bragg peak is over half a perfect crystal's. Glassy ones have 0.15 to 0.4 of it, and some lie between.", "The hybrid's gaps of these glasses can miss those of real films by about 2 eV either way. Silica's is 9.9 eV against a measured 8.9 (Afanas'ev and Stesmans, 2000), and MgO's barriers on GaN are 2.3 eV for holes and 0.1 for electrons, against a measured 1.2 and 2.8 (Supardan and colleagues, 2019)."], "against_photoemission": "This very pair wasn't compared. In the check's Al₂O₃ on 4H-SiC, the insulator's conduction edge over the channel's valence edge is 0.82 eV below one group's measured value, and the barrier for holes is 0.71 eV above one group's measured value. This design may miss by another amount.", "quench_ps": 14.1, "partly_crystallised": false, "strongest_bragg_peak_of_the_cations": 0.216, "barriers_ev": {"electrons": 1.427, "holes": 2.23}, "r2scan_gap_at_one_k_point_ev": 0.014, "largest_force_left_ev_angstrom": 0.109, "structure_from_learned_potential": {"lattice_angstrom": [[9.228, 5.328, 0.0], [-9.228, 5.328, 0.0], [0.0, 0.0, 45.698]], "sites_fractional": [["Si", 0.0103, 0.505, 0.6018], ["Si", 0.1691, 0.8386, 0.5982], ["Si", 0.9954, 0.9908, 0.603], ["Si", 0.1662, 0.3318, 0.6002], ["Si", 0.3356, 0.6751, 0.5999], ["Si", 0.3333, 0.1772, 0.6015], ["Si", 0.5062, 0.507, 0.599], ["Si", 0.6678, 0.8418, 0.6009], ["Si", 0.5005, 0.0021, 0.5998], ["Si", 0.662, 0.3334, 0.5982], ["Si", 0.8341, 0.6649, 0.599], ["Si", 0.8345, 0.1766, 0.6011], ["C", 0.1678, 0.6701, 0.5853], ["C", 0.3356, 0.0081, 0.5866], ["C", 0.1612, 0.1632, 0.5869], ["C", 0.3344, 0.5029, 0.5869], ["C", 0.5012, 0.8367, 0.5851], ["C", 0.5002, 0.3385, 0.5846], ["C", 0.6705, 0.6739, 0.5859], ["C", 0.8365, 0.007, 0.5877], ["C", 0.6664, 0.1687, 0.5854], ["C", 0.8374, 0.4983, 0.5867], ["C", 0.9995, 0.8322, 0.5853], ["C", 0.0039, 0.3383, 0.5866], ["Si", 0.1663, 0.6667, 0.5446], ["Si", 0.334, 0.0021, 0.5452], ["Si", 0.1649, 0.1652, 0.5456], ["Si", 0.3335, 0.5004, 0.5452], ["Si", 0.5003, 0.8338, 0.5446], ["Si", 0.4995, 0.3337, 0.5443], ["Si", 0.6672, 0.6683, 0.5449], ["Si", 0.8344, 0.0016, 0.5459], ["Si", 0.6665, 0.1665, 0.5447], ["Si", 0.8348, 0.4996, 0.5451], ["Si", 0.9997, 0.8335, 0.5446], ["Si", 0.0006, 0.3342, 0.5451], ["C", 0.1667, 0.5, 0.5309], ["C", 0.3333, 0.8333, 0.5309], ["C", 0.1667, 1.0, 0.5309], ["C", 0.3333, 0.3333, 0.5309], ["C", 0.5, 0.6667, 0.5309], ["C", 0.5, 0.1667, 0.5309], ["C", 0.6667, 0.5, 0.5309], ["C", 0.8333, 0.8333, 0.5309], ["C", 0.6667, 1.0, 0.5309], ["C", 0.8333, 0.3333, 0.5309], ["C", 0.0, 0.6667, 0.5309], ["C", 0.0, 0.1667, 0.5309], ["Si", 0.1667, 0.5, 0.4895], ["Si", 0.3333, 0.8333, 0.4895], ["Si", 0.1667, 1.0, 0.4895], ["Si", 0.3333, 0.3333, 0.4895], ["Si", 0.5, 0.6667, 0.4895], ["Si", 0.5, 0.1667, 0.4895], ["Si", 0.6667, 0.5, 0.4895], ["Si", 0.8333, 0.8333, 0.4895], ["Si", 0.6667, 1.0, 0.4895], ["Si", 0.8333, 0.3333, 0.4895], ["Si", 0.0, 0.6667, 0.4895], ["Si", 0.0, 0.1667, 0.4895], ["C", 0.1667, 0.6667, 0.4757], ["C", 0.3333, 0.0, 0.4757], ["C", 0.1667, 0.1667, 0.4757], ["C", 0.3333, 0.5, 0.4757], ["C", 0.5, 0.8333, 0.4757], ["C", 0.5, 0.3333, 0.4757], ["C", 0.6667, 0.6667, 0.4757], ["C", 0.8333, 0.0, 0.4757], ["C", 0.6667, 0.1667, 0.4757], ["C", 0.8333, 0.5, 0.4757], ["C", 0.0, 0.8333, 0.4757], ["C", 0.0, 0.3333, 0.4757], ["Si", 0.1667, 0.6667, 0.4344], ["Si", 0.3333, 0.0, 0.4344], ["Si", 0.1667, 0.1667, 0.4344], ["Si", 0.3333, 0.5, 0.4344], ["Si", 0.5, 0.8333, 0.4344], ["Si", 0.5, 0.3333, 0.4344], ["Si", 0.6667, 0.6667, 0.4344], ["Si", 0.8333, 0.0, 0.4344], ["Si", 0.6667, 0.1667, 0.4344], ["Si", 0.8333, 0.5, 0.4344], ["Si", 0.0, 0.8333, 0.4344], ["Si", 0.0, 0.3333, 0.4344], ["C", 1.0, 0.5, 0.4207], ["C", 0.1667, 0.8333, 0.4207], ["C", 0.0, 0.0, 0.4207], ["C", 0.1667, 0.3333, 0.4207], ["C", 0.3333, 0.6667, 0.4207], ["C", 0.3333, 0.1667, 0.4207], ["C", 0.5, 0.5, 0.4207], ["C", 0.6667, 0.8333, 0.4207], ["C", 0.5, 1.0, 0.4207], ["C", 0.6667, 0.3333, 0.4207], ["C", 0.8333, 0.6667, 0.4207], ["C", 0.8333, 0.1667, 0.4207], ["Si", 1.0, 0.5, 0.3793], ["Si", 0.1667, 0.8333, 0.3793], ["Si", 0.0, 0.0, 0.3793], ["Si", 0.1667, 0.3333, 0.3793], ["Si", 0.3333, 0.6667, 0.3793], ["Si", 0.3333, 0.1667, 0.3793], ["Si", 0.5, 0.5, 0.3793], ["Si", 0.6667, 0.8333, 0.3793], ["Si", 0.5, 1.0, 0.3793], ["Si", 0.6667, 0.3333, 0.3793], ["Si", 0.8333, 0.6667, 0.3793], ["Si", 0.8333, 0.1667, 0.3793], ["C", 0.1667, 0.6667, 0.3655], ["C", 0.3333, 0.0, 0.3655], ["C", 0.1667, 0.1667, 0.3655], ["C", 0.3333, 0.5, 0.3655], ["C", 0.5, 0.8333, 0.3655], ["C", 0.5, 0.3333, 0.3655], ["C", 0.6667, 0.6667, 0.3655], ["C", 0.8333, 0.0, 0.3655], ["C", 0.6667, 0.1667, 0.3655], ["C", 0.8333, 0.5, 0.3655], ["C", 0.0, 0.8333, 0.3655], ["C", 0.0, 0.3333, 0.3655], ["H", 0.1667, 0.6667, 0.3421], ["H", 0.3333, 0.0, 0.3421], ["H", 0.1667, 0.1667, 0.3421], ["H", 0.3333, 0.5, 0.3421], ["H", 0.5, 0.8333, 0.3421], ["H", 0.5, 0.3333, 0.3421], ["H", 0.6667, 0.6667, 0.3421], ["H", 0.8333, 0.0, 0.3421], ["H", 0.6667, 0.1667, 0.3421], ["H", 0.8333, 0.5, 0.3421], ["H", 0.0, 0.8333, 0.3421], ["H", 0.0, 0.3333, 0.3421], ["Si", 0.992, 0.4977, 0.9972], ["Si", 0.1673, 0.8364, 0.9998], ["Si", 0.005, 0.0052, 0.0019], ["Si", 0.1702, 0.3378, 1.0], ["Si", 0.3363, 0.68, 0.9964], ["Si", 0.3359, 0.1711, 0.0], ["Si", 0.4978, 0.501, 0.9986], ["Si", 0.6692, 0.8399, 0.9992], ["Si", 0.5047, 0.0066, 0.001], ["Si", 0.6635, 0.3372, 0.0021], ["Si", 0.8367, 0.675, 0.9985], ["Si", 0.8397, 0.1683, 0.9994], ["C", 0.1637, 0.666, 0.0117], ["C", 0.3355, 0.0032, 0.0138], ["C", 0.1705, 0.1718, 0.0146], ["C", 0.3341, 0.5087, 0.0121], ["C", 0.5017, 0.8383, 0.0137], ["C", 0.4982, 0.3363, 0.0152], ["C", 0.6668, 0.6697, 0.0122], ["C", 0.8368, 0.0033, 0.0145], ["C", 0.6728, 0.1716, 0.0138], ["C", 0.8326, 0.5053, 0.0134], ["C", 0.002, 0.8374, 0.0146], ["C", 0.0017, 0.3367, 0.0129], ["Si", 0.166, 0.6657, 0.0538], ["Si", 0.3335, 0.0004, 0.0549], ["Si", 0.1677, 0.1677, 0.0554], ["Si", 0.3335, 0.5023, 0.054], ["Si", 0.4998, 0.8334, 0.0547], ["Si", 0.4994, 0.334, 0.0555], ["Si", 0.6666, 0.6669, 0.0541], ["Si", 0.8337, 0.0005, 0.0553], ["Si", 0.6681, 0.1672, 0.0551], ["Si", 0.8337, 0.5016, 0.0547], ["Si", 0.0001, 0.8336, 0.0552], ["Si", 0.0003, 0.3342, 0.0545], ["C", 0.1667, 0.5, 0.0688], ["C", 0.3333, 0.8333, 0.0688], ["C", 0.1667, 1.0, 0.0688], ["C", 0.3333, 0.3333, 0.0688], ["C", 0.5, 0.6667, 0.0688], ["C", 0.5, 0.1667, 0.0688], ["C", 0.6667, 0.5, 0.0688], ["C", 0.8333, 0.8333, 0.0688], ["C", 0.6667, 1.0, 0.0688], ["C", 0.8333, 0.3333, 0.0688], ["C", 0.0, 0.6667, 0.0688], ["C", 0.0, 0.1667, 0.0688], ["Si", 0.1667, 0.5, 0.1102], ["Si", 0.3333, 0.8333, 0.1102], ["Si", 0.1667, 1.0, 0.1102], ["Si", 0.3333, 0.3333, 0.1102], ["Si", 0.5, 0.6667, 0.1102], ["Si", 0.5, 0.1667, 0.1102], ["Si", 0.6667, 0.5, 0.1102], ["Si", 0.8333, 0.8333, 0.1102], ["Si", 0.6667, 1.0, 0.1102], ["Si", 0.8333, 0.3333, 0.1102], ["Si", 0.0, 0.6667, 0.1102], ["Si", 0.0, 0.1667, 0.1102], ["C", 0.1667, 0.6667, 0.124], ["C", 0.3333, 0.0, 0.124], ["C", 0.1667, 0.1667, 0.124], ["C", 0.3333, 0.5, 0.124], ["C", 0.5, 0.8333, 0.124], ["C", 0.5, 0.3333, 0.124], ["C", 0.6667, 0.6667, 0.124], ["C", 0.8333, 0.0, 0.124], ["C", 0.6667, 0.1667, 0.124], ["C", 0.8333, 0.5, 0.124], ["C", 0.0, 0.8333, 0.124], ["C", 0.0, 0.3333, 0.124], ["Si", 0.1667, 0.6667, 0.1653], ["Si", 0.3333, 0.0, 0.1653], ["Si", 0.1667, 0.1667, 0.1653], ["Si", 0.3333, 0.5, 0.1653], ["Si", 0.5, 0.8333, 0.1653], ["Si", 0.5, 0.3333, 0.1653], ["Si", 0.6667, 0.6667, 0.1653], ["Si", 0.8333, 0.0, 0.1653], ["Si", 0.6667, 0.1667, 0.1653], ["Si", 0.8333, 0.5, 0.1653], ["Si", 0.0, 0.8333, 0.1653], ["Si", 0.0, 0.3333, 0.1653], ["C", 1.0, 0.5, 0.1789], ["C", 0.1667, 0.8333, 0.1789], ["C", 0.0, 0.0, 0.1789], ["C", 0.1667, 0.3333, 0.1789], ["C", 0.3333, 0.6667, 0.1789], ["C", 0.3333, 0.1667, 0.1789], ["C", 0.5, 0.5, 0.1789], ["C", 0.6667, 0.8333, 0.1789], ["C", 0.5, 1.0, 0.1789], ["C", 0.6667, 0.3333, 0.1789], ["C", 0.8333, 0.6667, 0.1789], ["C", 0.8333, 0.1667, 0.1789], ["Si", 1.0, 0.5, 0.2204], ["Si", 0.1667, 0.8333, 0.2204], ["Si", 0.0, 0.0, 0.2204], ["Si", 0.1667, 0.3333, 0.2204], ["Si", 0.3333, 0.6667, 0.2204], ["Si", 0.3333, 0.1667, 0.2204], ["Si", 0.5, 0.5, 0.2204], ["Si", 0.6667, 0.8333, 0.2204], ["Si", 0.5, 1.0, 0.2204], ["Si", 0.6667, 0.3333, 0.2204], ["Si", 0.8333, 0.6667, 0.2204], ["Si", 0.8333, 0.1667, 0.2204], ["C", 0.1667, 0.6667, 0.2342], ["C", 0.3333, 0.0, 0.2342], ["C", 0.1667, 0.1667, 0.2342], ["C", 0.3333, 0.5, 0.2342], ["C", 0.5, 0.8333, 0.2342], ["C", 0.5, 0.3333, 0.2342], ["C", 0.6667, 0.6667, 0.2342], ["C", 0.8333, 0.0, 0.2342], ["C", 0.6667, 0.1667, 0.2342], ["C", 0.8333, 0.5, 0.2342], ["C", 0.0, 0.8333, 0.2342], ["C", 0.0, 0.3333, 0.2342], ["H", 0.1667, 0.6667, 0.2576], ["H", 0.3333, 0.0, 0.2576], ["H", 0.1667, 0.1667, 0.2576], ["H", 0.3333, 0.5, 0.2576], ["H", 0.5, 0.8333, 0.2576], ["H", 0.5, 0.3333, 0.2576], ["H", 0.6667, 0.6667, 0.2576], ["H", 0.8333, 0.0, 0.2576], ["H", 0.6667, 0.1667, 0.2576], ["H", 0.8333, 0.5, 0.2576], ["H", 0.0, 0.8333, 0.2576], ["H", 0.0, 0.3333, 0.2576], ["Al", 0.3724, 0.6543, 0.6974], ["O", 0.5496, 0.1861, 0.8648], ["O", 0.0181, 0.7026, 0.6775], ["Al", 0.2344, 0.965, 0.8932], ["O", 0.2087, 0.106, 0.6967], ["O", 0.1781, 0.2986, 0.7858], ["O", 0.6744, 0.723, 0.7389], ["O", 0.5114, 0.0048, 0.635], ["O", 0.2814, 0.1296, 0.8746], ["Ge", 0.5125, 0.9674, 0.7723], ["O", 0.828, 0.5983, 0.8225], ["O", 0.0036, 0.3909, 0.7645], ["Al", 0.3878, 0.2434, 0.7087], ["Al", 0.5704, 0.8147, 0.8255], ["Al", 0.9244, 0.5378, 0.6979], ["Al", 0.9218, 0.9216, 0.8884], ["O", 0.7404, 0.778, 0.8929], ["O", 0.8247, 0.6449, 0.6341], ["O", 0.2249, 0.582, 0.8137], ["Al", 0.3473, 0.3432, 0.9397], ["Al", 0.354, 0.3737, 0.6549], ["Ge", 0.8033, 0.622, 0.7649], ["Al", 0.104, 0.3958, 0.6674], ["O", 0.9963, 0.1005, 0.8663], ["O", 0.5728, 0.906, 0.9154], ["O", 0.5132, 0.0229, 0.9649], ["Ge", 0.0431, 0.0859, 0.7039], ["O", 0.7111, 0.4113, 0.7747], ["O", 0.3315, 0.6998, 0.6348], ["O", 0.8599, 0.7001, 0.9632], ["O", 0.699, 0.9621, 0.8513], ["O", 0.3905, 0.2167, 0.7738], ["O", 0.2903, 0.7538, 0.6863], ["Al", 0.7, 0.2968, 0.8885], ["O", 0.0173, 0.0095, 0.9655], ["O", 0.1702, 0.3344, 0.6363], ["O", 0.9998, 0.1382, 0.7395], ["Ge", 0.3522, 0.5245, 0.8785], ["O", 0.3192, 0.3645, 0.8583], ["Al", 0.4937, 0.171, 0.9407], ["O", 0.3652, 0.0901, 0.8215], ["O", 0.2869, 0.8767, 0.8669], ["O", 0.9771, 0.9455, 0.6374], ["O", 0.1602, 0.8432, 0.9646], ["O", 0.6774, 0.2111, 0.9236], ["O", 0.476, 0.5251, 0.7782], ["O", 0.1412, 0.8078, 0.8134], ["Al", 0.0224, 0.4375, 0.8599], ["O", 0.7682, 0.4088, 0.6788], ["Al", 0.4363, 0.0157, 0.8471], ["Al", 0.9834, 0.2971, 0.7248], ["O", 0.3245, 0.3418, 0.7298], ["Al", 0.2445, 0.7336, 0.8337], ["O", 0.8878, 0.5546, 0.7356], ["O", 0.439, 0.5179, 0.911], ["O", 0.7592, 0.4742, 0.9115], ["O", 0.061, 0.9088, 0.912], ["O", 0.1038, 0.9984, 0.7785], ["Al", 0.9148, 0.7875, 0.6619], ["O", 0.4365, 0.8732, 0.8266], ["O", 0.8997, 0.91, 0.6946], ["O", 0.6443, 0.3286, 0.6338], ["Ge", 0.1785, 0.7116, 0.6563], ["Al", 0.4202, 0.8764, 0.9387], ["O", 0.4789, 0.4805, 0.964], ["O", 0.1703, 0.4677, 0.8822], ["Al", 0.6007, 0.4939, 0.9069], ["O", 0.1805, 0.2367, 0.9169], ["O", 0.5591, 0.7864, 0.688], ["O", 0.6761, 0.8635, 0.9646], ["Al", 0.7154, 0.244, 0.6578], ["Ge", 0.2438, 0.9846, 0.7931], ["Al", 0.6545, 0.4819, 0.6613], ["Al", 0.5711, 0.9148, 0.6598], ["O", 0.8601, 0.3244, 0.8757], ["O", 0.9535, 0.4696, 0.9623], ["O", 0.857, 0.1583, 0.9631], ["O", 0.9909, 0.8569, 0.8592], ["O", 0.294, 0.4858, 0.6776], ["O", 0.1694, 0.3171, 0.9644], ["Ge", 0.5145, 0.6818, 0.758], ["Al", 0.7931, 0.3906, 0.9417], ["O", 0.3463, 0.1803, 0.9643], ["O", 0.3324, 0.213, 0.6353], ["O", 0.7983, 0.2538, 0.7292], ["O", 0.5953, 0.4644, 0.8691], ["O", 0.5151, 0.5071, 0.6348], ["Ge", 0.9871, 0.7242, 0.8385], ["Al", 0.6219, 0.8384, 0.8838], ["O", 0.3293, 0.9189, 0.7701], ["O", 0.6633, 0.8581, 0.6358], ["O", 0.3477, 0.7206, 0.9615], ["O", 0.7412, 0.6536, 0.6818], ["Al", 0.552, 0.2647, 0.7928], ["O", 0.3651, 0.9934, 0.9211], ["Al", 0.1067, 0.4144, 0.7983], ["O", 0.5374, 0.3674, 0.8211], ["Al", 0.7087, 0.7737, 0.7018], ["O", 0.8936, 0.0645, 0.8025], ["O", 0.0644, 0.6206, 0.853], ["O", 0.1693, 0.8392, 0.6338], ["Al", 0.8397, 0.3883, 0.7554], ["O", 0.3707, 0.6411, 0.7356], ["O", 0.504, 0.1873, 0.7201], ["Al", 0.0291, 0.1102, 0.7779], ["Al", 0.0166, 0.852, 0.9485], ["O", 0.0509, 0.5183, 0.639], ["O", 0.6247, 0.6895, 0.8255], ["O", 0.5761, 0.9704, 0.7377], ["Al", 0.4448, 0.2825, 0.8554], ["O", 0.6522, 0.0873, 0.6807], ["O", 0.481, 0.3726, 0.6805], ["O", 0.6474, 0.3287, 0.9668], ["O", 0.0362, 0.4559, 0.6991], ["Al", 0.6507, 0.5491, 0.8337], ["Al", 0.6197, 0.1228, 0.7169], ["Al", 0.0309, 0.1622, 0.9425], ["O", 0.4789, 0.3089, 0.9197], ["Al", 0.7322, 0.0035, 0.9388], ["O", 0.4557, 0.7054, 0.8665], ["Al", 0.1749, 0.2142, 0.8784], ["Al", 0.8862, 0.1162, 0.838], ["O", 0.8367, 0.2165, 0.6357], ["Ge", 0.3452, 0.3498, 0.7668], ["O", 0.9949, 0.3178, 0.8294], ["O", 0.6084, 0.1331, 0.791], ["O", 0.5478, 0.8218, 0.7846], ["O", 0.8876, 0.0379, 0.9184], ["O", 0.0174, 0.2272, 0.6895]]}, "structure_after_r2scan": {"lattice_angstrom": [[9.228, 5.328, 0.0], [-9.228, 5.328, 0.0], [0.0, 0.0, 45.698]], "sites_fractional": [["Si", 0.0092, 0.5022, 0.6016], ["Si", 0.1673, 0.8337, 0.5998], ["Si", 0.9934, 0.986, 0.6038], ["Si", 0.1635, 0.3281, 0.6], ["Si", 0.3408, 0.6776, 0.6013], ["Si", 0.3312, 0.1721, 0.6011], ["Si", 0.5031, 0.5015, 0.6001], ["Si", 0.6678, 0.8373, 0.6008], ["Si", 0.5034, 0.0036, 0.599], ["Si", 0.661, 0.3308, 0.5982], ["Si", 0.8332, 0.662, 0.5988], ["Si", 0.834, 0.1738, 0.6014], ["C", 0.1692, 0.6678, 0.5862], ["C", 0.3327, 0.0027, 0.5871], ["C", 0.1575, 0.1587, 0.5866], ["C", 0.3326, 0.501, 0.5879], ["C", 0.502, 0.8363, 0.5849], ["C", 0.4972, 0.3343, 0.5847], ["C", 0.6671, 0.6684, 0.5862], ["C", 0.8348, 0.0035, 0.5878], ["C", 0.6671, 0.1679, 0.5848], ["C", 0.8356, 0.4949, 0.5865], ["C", 0.9993, 0.8287, 0.5855], ["C", 0.0014, 0.3347, 0.5865], ["Si", 0.1673, 0.6669, 0.545], ["Si", 0.3335, 0.0012, 0.5453], ["Si", 0.1649, 0.1646, 0.5454], ["Si", 0.3337, 0.5008, 0.5456], ["Si", 0.5009, 0.834, 0.5445], ["Si", 0.4995, 0.3337, 0.5444], ["Si", 0.6668, 0.6674, 0.545], ["Si", 0.8347, 0.0015, 0.5459], ["Si", 0.6674, 0.167, 0.5444], ["Si", 0.8348, 0.4993, 0.545], ["Si", 0.0004, 0.8336, 0.5448], ["Si", 0.0005, 0.334, 0.5451], ["C", 0.1667, 0.5, 0.5309], ["C", 0.3333, 0.8333, 0.5309], ["C", 0.1667, 1.0, 0.5309], ["C", 0.3333, 0.3333, 0.5309], ["C", 0.5, 0.6667, 0.5309], ["C", 0.5, 0.1667, 0.5309], ["C", 0.6667, 0.5, 0.5309], ["C", 0.8333, 0.8333, 0.5309], ["C", 0.6667, 1.0, 0.5309], ["C", 0.8333, 0.3333, 0.5309], ["C", 0.0, 0.6667, 0.5309], ["C", 0.0, 0.1667, 0.5309], ["Si", 0.1667, 0.5, 0.4895], ["Si", 0.3333, 0.8333, 0.4895], ["Si", 0.1667, 1.0, 0.4895], ["Si", 0.3333, 0.3333, 0.4895], ["Si", 0.5, 0.6667, 0.4895], ["Si", 0.5, 0.1667, 0.4895], ["Si", 0.6667, 0.5, 0.4895], ["Si", 0.8333, 0.8333, 0.4895], ["Si", 0.6667, 1.0, 0.4895], ["Si", 0.8333, 0.3333, 0.4895], ["Si", 0.0, 0.6667, 0.4895], ["Si", 0.0, 0.1667, 0.4895], ["C", 0.1667, 0.6667, 0.4757], ["C", 0.3333, 0.0, 0.4757], ["C", 0.1667, 0.1667, 0.4757], ["C", 0.3333, 0.5, 0.4757], ["C", 0.5, 0.8333, 0.4757], ["C", 0.5, 0.3333, 0.4757], ["C", 0.6667, 0.6667, 0.4757], ["C", 0.8333, 0.0, 0.4757], ["C", 0.6667, 0.1667, 0.4757], ["C", 0.8333, 0.5, 0.4757], ["C", 0.0, 0.8333, 0.4757], ["C", 0.0, 0.3333, 0.4757], ["Si", 0.1667, 0.6667, 0.4344], ["Si", 0.3333, 0.0, 0.4344], ["Si", 0.1667, 0.1667, 0.4344], ["Si", 0.3333, 0.5, 0.4344], ["Si", 0.5, 0.8333, 0.4344], ["Si", 0.5, 0.3333, 0.4344], ["Si", 0.6667, 0.6667, 0.4344], ["Si", 0.8333, 0.0, 0.4344], ["Si", 0.6667, 0.1667, 0.4344], ["Si", 0.8333, 0.5, 0.4344], ["Si", 0.0, 0.8333, 0.4344], ["Si", 0.0, 0.3333, 0.4344], ["C", 1.0, 0.5, 0.4207], ["C", 0.1667, 0.8333, 0.4207], ["C", 0.0, 0.0, 0.4207], ["C", 0.1667, 0.3333, 0.4207], ["C", 0.3333, 0.6667, 0.4207], ["C", 0.3333, 0.1667, 0.4207], ["C", 0.5, 0.5, 0.4207], ["C", 0.6667, 0.8333, 0.4207], ["C", 0.5, 1.0, 0.4207], ["C", 0.6667, 0.3333, 0.4207], ["C", 0.8333, 0.6667, 0.4207], ["C", 0.8333, 0.1667, 0.4207], ["Si", 1.0, 0.5, 0.3793], ["Si", 0.1667, 0.8333, 0.3793], ["Si", 0.0, 0.0, 0.3793], ["Si", 0.1667, 0.3333, 0.3793], ["Si", 0.3333, 0.6667, 0.3793], ["Si", 0.3333, 0.1667, 0.3793], ["Si", 0.5, 0.5, 0.3793], ["Si", 0.6667, 0.8333, 0.3793], ["Si", 0.5, 1.0, 0.3793], ["Si", 0.6667, 0.3333, 0.3793], ["Si", 0.8333, 0.6667, 0.3793], ["Si", 0.8333, 0.1667, 0.3793], ["C", 0.1667, 0.6667, 0.3655], ["C", 0.3333, 0.0, 0.3655], ["C", 0.1667, 0.1667, 0.3655], ["C", 0.3333, 0.5, 0.3655], ["C", 0.5, 0.8333, 0.3655], ["C", 0.5, 0.3333, 0.3655], ["C", 0.6667, 0.6667, 0.3655], ["C", 0.8333, 0.0, 0.3655], ["C", 0.6667, 0.1667, 0.3655], ["C", 0.8333, 0.5, 0.3655], ["C", 0.0, 0.8333, 0.3655], ["C", 0.0, 0.3333, 0.3655], ["H", 0.1667, 0.6667, 0.3421], ["H", 0.3333, 0.0, 0.3421], ["H", 0.1667, 0.1667, 0.3421], ["H", 0.3333, 0.5, 0.3421], ["H", 0.5, 0.8333, 0.3421], ["H", 0.5, 0.3333, 0.3421], ["H", 0.6667, 0.6667, 0.3421], ["H", 0.8333, 0.0, 0.3421], ["H", 0.6667, 0.1667, 0.3421], ["H", 0.8333, 0.5, 0.3421], ["H", 0.0, 0.8333, 0.3421], ["H", 0.0, 0.3333, 0.3421], ["Si", 0.9899, 0.4929, 0.9969], ["Si", 0.1663, 0.8321, 0.9999], ["Si", 0.0038, 0.0002, 0.0019], ["Si", 0.1676, 0.3325, 0.9991], ["Si", 0.3349, 0.6753, 0.9965], ["Si", 0.335, 0.1671, 0.9997], ["Si", 0.496, 0.4963, 0.9981], ["Si", 0.6672, 0.8339, 0.9998], ["Si", 0.5038, 0.0029, 0.0008], ["Si", 0.6624, 0.3335, 0.0018], ["Si", 0.8345, 0.6702, 0.999], ["Si", 0.8377, 0.1631, 0.9987], ["C", 0.1614, 0.6611, 0.0118], ["C", 0.3341, 0.9991, 0.0136], ["C", 0.1689, 0.1674, 0.0143], ["C", 0.3312, 0.5036, 0.0119], ["C", 0.4998, 0.8341, 0.0138], ["C", 0.4965, 0.3321, 0.015], ["C", 0.6637, 0.664, 0.0125], ["C", 0.8349, 0.9985, 0.0143], ["C", 0.6713, 0.1675, 0.0135], ["C", 0.8307, 0.5009, 0.0136], ["C", 0.0004, 0.8329, 0.0148], ["C", 0.9995, 0.3318, 0.0124], ["Si", 0.1658, 0.6651, 0.0538], ["Si", 0.3336, 0.0002, 0.0548], ["Si", 0.1678, 0.1674, 0.0551], ["Si", 0.3333, 0.5016, 0.0539], ["Si", 0.4998, 0.8333, 0.0547], ["Si", 0.4994, 0.3337, 0.0553], ["Si", 0.6662, 0.666, 0.0542], ["Si", 0.8338, 0.0002, 0.0551], ["Si", 0.6684, 0.1669, 0.0549], ["Si", 0.8337, 0.5011, 0.0547], ["Si", 0.0003, 0.8333, 0.0553], ["Si", 0.0002, 0.3335, 0.0542], ["C", 0.1667, 0.5, 0.0688], ["C", 0.3333, 0.8333, 0.0688], ["C", 0.1667, 1.0, 0.0688], ["C", 0.3333, 0.3333, 0.0688], ["C", 0.5, 0.6667, 0.0688], ["C", 0.5, 0.1667, 0.0688], ["C", 0.6667, 0.5, 0.0688], ["C", 0.8333, 0.8333, 0.0688], ["C", 0.6667, 1.0, 0.0688], ["C", 0.8333, 0.3333, 0.0688], ["C", 0.0, 0.6667, 0.0688], ["C", 0.0, 0.1667, 0.0688], ["Si", 0.1667, 0.5, 0.1102], ["Si", 0.3333, 0.8333, 0.1102], ["Si", 0.1667, 1.0, 0.1102], ["Si", 0.3333, 0.3333, 0.1102], ["Si", 0.5, 0.6667, 0.1102], ["Si", 0.5, 0.1667, 0.1102], ["Si", 0.6667, 0.5, 0.1102], ["Si", 0.8333, 0.8333, 0.1102], ["Si", 0.6667, 1.0, 0.1102], ["Si", 0.8333, 0.3333, 0.1102], ["Si", 0.0, 0.6667, 0.1102], ["Si", 0.0, 0.1667, 0.1102], ["C", 0.1667, 0.6667, 0.124], ["C", 0.3333, 0.0, 0.124], ["C", 0.1667, 0.1667, 0.124], ["C", 0.3333, 0.5, 0.124], ["C", 0.5, 0.8333, 0.124], ["C", 0.5, 0.3333, 0.124], ["C", 0.6667, 0.6667, 0.124], ["C", 0.8333, 0.0, 0.124], ["C", 0.6667, 0.1667, 0.124], ["C", 0.8333, 0.5, 0.124], ["C", 0.0, 0.8333, 0.124], ["C", 0.0, 0.3333, 0.124], ["Si", 0.1667, 0.6667, 0.1653], ["Si", 0.3333, 0.0, 0.1653], ["Si", 0.1667, 0.1667, 0.1653], ["Si", 0.3333, 0.5, 0.1653], ["Si", 0.5, 0.8333, 0.1653], ["Si", 0.5, 0.3333, 0.1653], ["Si", 0.6667, 0.6667, 0.1653], ["Si", 0.8333, 0.0, 0.1653], ["Si", 0.6667, 0.1667, 0.1653], ["Si", 0.8333, 0.5, 0.1653], ["Si", 0.0, 0.8333, 0.1653], ["Si", 0.0, 0.3333, 0.1653], ["C", 1.0, 0.5, 0.1789], ["C", 0.1667, 0.8333, 0.1789], ["C", 0.0, 0.0, 0.1789], ["C", 0.1667, 0.3333, 0.1789], ["C", 0.3333, 0.6667, 0.1789], ["C", 0.3333, 0.1667, 0.1789], ["C", 0.5, 0.5, 0.1789], ["C", 0.6667, 0.8333, 0.1789], ["C", 0.5, 1.0, 0.1789], ["C", 0.6667, 0.3333, 0.1789], ["C", 0.8333, 0.6667, 0.1789], ["C", 0.8333, 0.1667, 0.1789], ["Si", 1.0, 0.5, 0.2204], ["Si", 0.1667, 0.8333, 0.2204], ["Si", 0.0, 0.0, 0.2204], ["Si", 0.1667, 0.3333, 0.2204], ["Si", 0.3333, 0.6667, 0.2204], ["Si", 0.3333, 0.1667, 0.2204], ["Si", 0.5, 0.5, 0.2204], ["Si", 0.6667, 0.8333, 0.2204], ["Si", 0.5, 1.0, 0.2204], ["Si", 0.6667, 0.3333, 0.2204], ["Si", 0.8333, 0.6667, 0.2204], ["Si", 0.8333, 0.1667, 0.2204], ["C", 0.1667, 0.6667, 0.2342], ["C", 0.3333, 0.0, 0.2342], ["C", 0.1667, 0.1667, 0.2342], ["C", 0.3333, 0.5, 0.2342], ["C", 0.5, 0.8333, 0.2342], ["C", 0.5, 0.3333, 0.2342], ["C", 0.6667, 0.6667, 0.2342], ["C", 0.8333, 0.0, 0.2342], ["C", 0.6667, 0.1667, 0.2342], ["C", 0.8333, 0.5, 0.2342], ["C", 0.0, 0.8333, 0.2342], ["C", 0.0, 0.3333, 0.2342], ["H", 0.1667, 0.6667, 0.2576], ["H", 0.3333, 0.0, 0.2576], ["H", 0.1667, 0.1667, 0.2576], ["H", 0.3333, 0.5, 0.2576], ["H", 0.5, 0.8333, 0.2576], ["H", 0.5, 0.3333, 0.2576], ["H", 0.6667, 0.6667, 0.2576], ["H", 0.8333, 0.0, 0.2576], ["H", 0.6667, 0.1667, 0.2576], ["H", 0.8333, 0.5, 0.2576], ["H", 0.0, 0.8333, 0.2576], ["H", 0.0, 0.3333, 0.2576], ["Al", 0.3452, 0.6214, 0.6982], ["O", 0.5262, 0.1514, 0.8652], ["O", 0.9865, 0.669, 0.6794], ["Al", 0.2254, 0.9415, 0.8943], ["O", 0.1799, 0.0566, 0.6961], ["O", 0.1558, 0.2554, 0.7859], ["O", 0.6483, 0.6939, 0.7375], ["O", 0.5252, 0.0153, 0.6343], ["O", 0.2601, 0.0973, 0.8739], ["Ge", 0.4889, 0.9222, 0.7724], ["O", 0.8098, 0.5574, 0.8215], ["O", 0.9769, 0.3434, 0.7649], ["Al", 0.3588, 0.1965, 0.7079], ["Al", 0.5468, 0.7707, 0.8268], ["Al", 0.892, 0.4945, 0.6987], ["Al", 0.9016, 0.8836, 0.8894], ["O", 0.7096, 0.7288, 0.8964], ["O", 0.8256, 0.6384, 0.6334], ["O", 0.1974, 0.5384, 0.8142], ["Al", 0.3472, 0.3318, 0.9386], ["Al", 0.3367, 0.3544, 0.6553], ["Ge", 0.7675, 0.5627, 0.766], ["Al", 0.0789, 0.3612, 0.6678], ["O", 0.9786, 0.0627, 0.8667], ["O", 0.5664, 0.8896, 0.9159], ["O", 0.5133, 0.0165, 0.9647], ["Ge", 0.0192, 0.0476, 0.7036], ["O", 0.6843, 0.3601, 0.7768], ["O", 0.3559, 0.7183, 0.6361], ["O", 0.8549, 0.6928, 0.9638], ["O", 0.6833, 0.9177, 0.8524], ["O", 0.3711, 0.1769, 0.7729], ["O", 0.259, 0.7183, 0.6879], ["Al", 0.6754, 0.2976, 0.8875], ["O", 0.0159, 0.9996, 0.9655], ["O", 0.155, 0.3158, 0.6359], ["O", 0.9753, 0.0963, 0.7391], ["Ge", 0.3286, 0.4934, 0.8789], ["O", 0.3079, 0.3367, 0.8598], ["Al", 0.4932, 0.166, 0.9401], ["O", 0.3505, 0.0494, 0.8194], ["O", 0.2677, 0.8472, 0.8681], ["O", 0.968, 0.9338, 0.6377], ["O", 0.1566, 0.8347, 0.9648], ["O", 0.6713, 0.2125, 0.9224], ["O", 0.4562, 0.483, 0.7766], ["O", 0.1198, 0.7726, 0.8144], ["Al", 0.9986, 0.4024, 0.8592], ["O", 0.7368, 0.365, 0.6797], ["Al", 0.4157, 0.9804, 0.8476], ["Al", 0.9584, 0.2562, 0.7248], ["O", 0.2923, 0.2912, 0.7294], ["Al", 0.2235, 0.6955, 0.8332], ["O", 0.8546, 0.5005, 0.7367], ["O", 0.4262, 0.499, 0.9105], ["O", 0.7605, 0.4856, 0.9136], ["O", 0.0482, 0.8811, 0.9115], ["O", 0.0829, 0.9561, 0.7772], ["Al", 0.89, 0.7649, 0.6625], ["O", 0.4161, 0.8344, 0.8277], ["O", 0.8708, 0.8751, 0.6933], ["O", 0.6322, 0.3124, 0.6335], ["Ge", 0.1445, 0.6896, 0.6594], ["Al", 0.4165, 0.8683, 0.9392], ["O", 0.4735, 0.4715, 0.9636], ["O", 0.1442, 0.4262, 0.882], ["Al", 0.6116, 0.513, 0.9057], ["O", 0.1724, 0.2146, 0.9169], ["O", 0.5271, 0.7454, 0.6864], ["O", 0.6699, 0.8482, 0.9651], ["Al", 0.6779, 0.1931, 0.6559], ["Ge", 0.2216, 0.9412, 0.7921], ["Al", 0.6273, 0.4409, 0.6633], ["Al", 0.5331, 0.8688, 0.6571], ["O", 0.8316, 0.3191, 0.8735], ["O", 0.9485, 0.4616, 0.9623], ["O", 0.8524, 0.1444, 0.9621], ["O", 0.9436, 0.8049, 0.8591], ["O", 0.2697, 0.4558, 0.6781], ["O", 0.1624, 0.3067, 0.9637], ["Ge", 0.491, 0.642, 0.7575], ["Al", 0.7886, 0.3886, 0.9409], ["O", 0.3456, 0.1738, 0.9639], ["O", 0.3183, 0.1967, 0.6351], ["O", 0.7716, 0.2051, 0.7293], ["O", 0.5972, 0.4273, 0.8702], ["O", 0.502, 0.4876, 0.6359], ["Ge", 0.9648, 0.6846, 0.839], ["Al", 0.6001, 0.8038, 0.8854], ["O", 0.3042, 0.8689, 0.7701], ["O", 0.6575, 0.8436, 0.6356], ["O", 0.3438, 0.7126, 0.9616], ["O", 0.7139, 0.6179, 0.6809], ["Al", 0.5199, 0.2125, 0.7953], ["O", 0.3597, 0.9818, 0.9215], ["Al", 0.0823, 0.3695, 0.7986], ["O", 0.5103, 0.3256, 0.8223], ["Al", 0.6776, 0.7373, 0.7006], ["O", 0.8733, 0.0187, 0.8025], ["O", 0.05, 0.5895, 0.8535], ["O", 0.1621, 0.8257, 0.6356], ["Al", 0.808, 0.3333, 0.7567], ["O", 0.3429, 0.6004, 0.7361], ["O", 0.4762, 0.1394, 0.7175], ["Al", 0.0069, 0.0668, 0.7772], ["Al", 0.0112, 0.8396, 0.9489], ["O", 0.0508, 0.5127, 0.6387], ["O", 0.5935, 0.6394, 0.8279], ["O", 0.5485, 0.9238, 0.7374], ["Al", 0.4273, 0.251, 0.8578], ["O", 0.6282, 0.0405, 0.6803], ["O", 0.4531, 0.3366, 0.6812], ["O", 0.6448, 0.3233, 0.9667], ["O", 0.0074, 0.4167, 0.6988], ["Al", 0.6328, 0.5062, 0.8334], ["Al", 0.5935, 0.0754, 0.716], ["Al", 0.0244, 0.1467, 0.9424], ["O", 0.4769, 0.2999, 0.9182], ["Al", 0.7267, 0.9838, 0.939], ["O", 0.4339, 0.6752, 0.8677], ["Al", 0.1565, 0.1838, 0.8787], ["Al", 0.8683, 0.0708, 0.8378], ["O", 0.8325, 0.2093, 0.6362], ["Ge", 0.3223, 0.307, 0.7662], ["O", 0.972, 0.2732, 0.8303], ["O", 0.5876, 0.089, 0.7903], ["O", 0.5229, 0.7767, 0.7855], ["O", 0.8774, 0.0068, 0.9187], ["O", 0.0, 0.1925, 0.6895]]}, "definitions": "The barrier for holes is the channel's valence edge less the insulator's, and that for electrons is the insulator's conduction edge less the channel's. By our own rule, the glass's valence edge passes over one filled level for every 20 anions, which in oxides usually puts it 0.2 to 0.7 eV under the highest, and with nitrogen can put it further. Its conduction edge passes over up to as many empty levels that are spread over fewer than ten atoms.", "run_times": ["r²SCAN and HSE06 on the channel's crystal (8 atoms): 8 s on 16 vCPUs (Intel Xeon).", "melt, quench and vibrations of the glass with PET-MAD, 6 runs (117 atoms): 2,836 to 7,201 s each on 4 vCPUs (AMD EPYC).", "r²SCAN relaxation of the glass in the DFT code, 6 runs (117 atoms): 116 to 403 s each on 16 vCPUs (AMD EPYC, Intel Xeon).", "levels of the glass in the DFT code, once with HSE06 and twice with dielectric-dependent PBE0, 6 runs (117 atoms): 180 to 620 s each on 16 vCPUs (AMD EPYC, Intel Xeon).", "melt and quench of the insulator on the channel with PET-MAD, 10 runs (297 atoms): 915 to 1,976 s each on 16 vCPUs (AMD EPYC, Intel Xeon).", "r²SCAN relaxation of the stack in the DFT code, 10 runs (393 atoms): 153 to 537 s each on 16 vCPUs (AMD EPYC, Intel Xeon)."]}